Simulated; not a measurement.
{"formula": "BaYVO4", "space_group": "Pnma", "property": "electric field gradients and quadrupole couplings", "method": {"name": "r²SCAN+U (U = 1 eV on V)", "program": "dft", "known_error": "In our tests on 74 crystals, none a known magnet or with a U, 83 quadrupole couplings lay typically 10% from the measured ones, but small ones can be far off, and in four salts with nearly degenerate d orbitals Fe's Mössbauer splittings were mostly 1.6 to 3 times too large."}, "notes": ["The gradients are for atoms at rest. Vzz is the tensor's principal value of largest size. A coupling is the size of eQVzz/h, for the isotope's tabulated quadrupole moment Q (Stone, IAEA, INDC(NDS)-0833, 2021). A site's number counts its element's sites in the structure's order.", "The gradients are those of the magnetic state, whose order, uneven filling of the orbitals or slight distortion can give a site a gradient or an asymmetry that the structure's symmetry forbids. Where it makes a site's atoms differ, the largest is given. An NQR line leaves out the hyperfine field of that order, which would split it.", "The remaining notes are on the crystal's structure and ground state.", "In our tests on oxides, the gap in r²SCAN with a U missed measured ones by 0.5 eV on average, and was about as often too wide as too narrow.", "r²SCAN+U can choose the wrong magnetic order, or give one to a crystal that really has none."], "caution": "Some of these results are doubtful; see the notes after them.", "structure": {"cell": {"a": 13.157, "b": 5.719, "c": 10.222}, "sites": [["Ba", "4c", 0.0884, 0.25, 0.1048], ["Ba", "4c", 0.2881, 0.25, 0.8308], ["Y", "4c", 0.0841, 0.25, 0.4881], ["Y", "4c", 0.3595, 0.25, 0.1932], ["V", "4c", 0.03, 0.25, 0.7856], ["V", "4c", 0.3098, 0.25, 0.4798], ["O", "4c", 0.2128, 0.25, 0.325], ["O", "4c", 0.4122, 0.25, 0.6178], ["O", "8d", 0.0031, 0.0086, 0.6421], ["O", "8d", 0.1098, 0.0014, 0.8715], ["O", "8d", 0.2164, 0.0123, 0.5636]], "relaxed_in": "r²SCAN+U (U = 1 eV on V)", "starting_structure": "a guess, made by putting other elements into another crystal's structure, and relaxing or resizing it with learned potentials"}, "values": {"sites": {"Ba1": {"Vzz_1e21_V_per_m2": 4.06, "asymmetry": 0.3, "isotope": "137Ba", "quadrupole_coupling_size_MHz": 23.2, "highest_NQR_line_MHz": 11.8}, "Ba2": {"Vzz_1e21_V_per_m2": 12.5, "asymmetry": 0.17, "isotope": "137Ba", "quadrupole_coupling_size_MHz": 71.2, "highest_NQR_line_MHz": 35.8}, "Y1": {"Vzz_1e21_V_per_m2": -1.42, "asymmetry": 0.59}, "Y2": {"Vzz_1e21_V_per_m2": 5.15, "asymmetry": 0.22}, "V1": {"Vzz_1e21_V_per_m2": 8.96, "asymmetry": 0.71, "Vzz_axis": "towards a neighbouring O", "isotope": "51V", "quadrupole_coupling_size_MHz": 11.3, "highest_NQR_line_MHz": 2.28}, "V2": {"Vzz_1e21_V_per_m2": -5.7, "asymmetry": 0.26, "Vzz_axis": "along b", "isotope": "51V", "quadrupole_coupling_size_MHz": 7.16, "highest_NQR_line_MHz": 1.52}, "O1": {"Vzz_1e21_V_per_m2": -2.62, "asymmetry": 0.41, "isotope": "17O", "quadrupole_coupling_size_MHz": 1.62, "highest_NQR_line_MHz": 0.471}, "O2": {"Vzz_1e21_V_per_m2": 1.83, "asymmetry": 0.97, "isotope": "17O", "quadrupole_coupling_size_MHz": 1.13, "highest_NQR_line_MHz": 0.302}, "O3": {"Vzz_1e21_V_per_m2": -2.09, "asymmetry": 0.31, "isotope": "17O", "quadrupole_coupling_size_MHz": 1.29, "highest_NQR_line_MHz": 0.381}, "O4": {"Vzz_1e21_V_per_m2": -3.6, "asymmetry": 0.87, "isotope": "17O", "quadrupole_coupling_size_MHz": 2.23, "highest_NQR_line_MHz": 0.603}, "O5": {"Vzz_1e21_V_per_m2": -1.9, "asymmetry": 0.43, "isotope": "17O", "quadrupole_coupling_size_MHz": 1.18, "highest_NQR_line_MHz": 0.342}}}, "ground_state": {"method": "r²SCAN+U", "program": "dft", "energy_above_hull_meV_per_atom": 0, "magnetic_order": "antiferromagnetic"}, "notes_on_the_results": {"notes": ["By Löwdin's projections, V1's d orbitals hold 3.35 electrons, and dxy + dx²−y² − (dxz + dyz)/2 − dz² is +0.32, with z along the axis of Vzz; V2's d orbitals hold 3.33 electrons, and dxy + dx²−y² − (dxz + dyz)/2 − dz² is −0.51, with z along the axis of Vzz. These counts move charge from anions to cations, so they compare only between sites with like neighbours, and to about 0.03 electron. A positive imbalance makes Vzz more positive, but uneven p orbitals, which aren't counted, often outweigh it.", "Where the asymmetry is near 1, Vzz's sign and axis say little.", "The remaining notes are on the crystal's structure and ground state.", "The lowest calculated mixture of competing phases rests on the fitted energy of V, with which that metal's compounds are usually off by 0.1 eV for each of its atoms, and seldom by over 0.3. Alloys and other metal-rich compounds of V are left out in r²SCAN+U, and one of them might lower the mixture.", "The electrons with a U may settle in several states, and this is the lowest that a search found in this cell."]}, "run_times": {"this_property": ["r²SCAN+U single point with electric field gradients (56 atoms, 60 k-points, spin-polarised): 7.8 min on 16 vCPUs (Intel Xeon).", "r²SCAN+U single point (56 atoms, 60 k-points, spin-polarised): 11 min on 16 vCPUs (Intel Xeon).", "Together these used 5.0 vCPU-hours."]}}